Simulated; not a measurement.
{"series": "Te_Se in monolayer WSe₂", "what_changes": "the biaxial strain", "about": "These values are gathered from the members' own records, and the series may have further members that aren't given here. A pair of members is compared in the methods that have both. The methods disagree on it if two put it in opposite orders, each by more than any stated margin, and it's otherwise too close to tell if one is within that margin. Signs are counted likewise. A percentage is null where the mean size is within the margin. Agreement between methods doesn't show that they're right.", "quantities": [{"quantity": "the neutral defect's formation energy, with every element from its own phase, in eV", "methods_and_checks": ["Plane-wave DFT, of single defects or pairs in free-standing monolayers, in cells of 72 to 252 sites at Γ, with no spin–orbit coupling. Each charge's lowest shape and spin was searched for, and charged cells are corrected to a lone defect. HSE06, r²SCAN+rVV10 and rev-vdW-DF2 are relaxed on their own lattices. The screened hybrid, whose exact exchange follows the sheet's screening, is a single point on HSE06's structure. X_Y is X on a site of Y, v a vacancy, ad an adatom and i an interstitial. The levels missed their lab check, by about 15% of the gap against 12 that were measured on substrates, and ordered those no better than chance. HSE06's type of doping was right in 24 of 26 cases. No formation energy was checked against a measurement."], "members": [{"member": "-2%", "HSE06": 0.97, "r²SCAN+rVV10": 1.0, "rev-vdW-DF2": 0.94}, {"member": "0%", "HSE06": 0.85, "r²SCAN+rVV10": 0.88, "rev-vdW-DF2": 0.83}, {"member": "+2%", "HSE06": 0.73, "r²SCAN+rVV10": 0.77, "rev-vdW-DF2": 0.72}, {"member": "+4%", "HSE06": 0.61, "r²SCAN+rVV10": 0.65, "rev-vdW-DF2": 0.61}], "agreement": {"margin": 0.1, "all methods": {"on_each_member's_sign": {"agree": 4, "disagree": 0}, "on_each_pair's_order": {"agree": 6, "disagree": 0}}, "r²SCAN+rVV10 against HSE06": {"on_each_member's_sign": {"agree": 4, "disagree": 0}, "on_each_pair's_order": {"agree": 6, "disagree": 0}, "mean_difference": 0.035, "mean_absolute_difference_as_percent_of_the_mean_size": 4.4, "mean_absolute_difference_in_changes_between_members_as_percent_of_their_mean_size": 3.3}, "rev-vdW-DF2 against HSE06": {"on_each_member's_sign": {"agree": 4, "disagree": 0}, "on_each_pair's_order": {"agree": 6, "disagree": 0}, "mean_difference": -0.015, "mean_absolute_difference_as_percent_of_the_mean_size": 1.9, "mean_absolute_difference_in_changes_between_members_as_percent_of_their_mean_size": 8.3}}}]}